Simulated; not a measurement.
{"formula": "Cs2MgSnS4", "space_group": "I-4", "property": "refractive index and optical absorption", "method": {"name": "r²SCAN+rVV10 by independent particles, moved to HSE06's gap, without excitons, local fields, phonons or spin–orbit coupling", "program": "dft", "known_error": "In our tests on 54 crystals with direct gaps over 1.2 eV, it missed the refractive index measured below the gap by 3% on average, while Abbe numbers were about a quarter too high, and absorption near the edge was often only half the measured."}, "notes": ["The onsets share the error of HSE06's gap. In our tests on 150 semiconductors to which it gave 1 to 4 eV, HSE06 missed the measured gap by 0.3 eV on average, and was up to about 1 eV too narrow in ionic ones.", "The remaining notes are on the crystal's structure and ground state.", "The gap in r²SCAN+rVV10 is typically 20 to 30% too narrow, by our tests."], "structure": {"cell": {"a": 7.541, "c": 8.73}, "sites": [["Cs", "2a", 0, 0, 0], ["Cs", "2c", 0, 0.5, 0.25], ["Mg", "2b", 0, 0, 0.5], ["Sn", "2d", 0, 0.5, 0.75], ["S", "8g", 0.1397, 0.2614, 0.613]], "relaxed_in": "r²SCAN+rVV10", "starting_structure": "a calculated one from the Alexandria database"}, "values": {"refractive_index_at_long_wavelengths": 2.04, "electronic_permittivity": 4.17, "refractive_index_at_589_nm": 2.13, "refractive_index_at_589_nm_by_polarisation": {"across c": 2.17, "along c": 2.06}, "birefringence_at_long_wavelengths": 0.098, "birefringence_at_589_nm": 0.109, "abbe_number": 16, "onset_of_direct_absorption_at_1_per_μm_eV": 3.67, "onset_above_band_gap_eV": 0.03, "onset_of_direct_absorption_at_10_per_μm_eV": 4.03, "direct_absorption_at_589_nm_per_μm": 0, "efficiency_of_an_ideal_solar_cell_0.5_μm_thick_by_direct_absorption_percent": 0.6}, "ground_state": {"method": "r²SCAN+rVV10", "program": "dft", "energy_above_hull_meV_per_atom": 36, "magnetic_order": "none"}, "notes_on_the_results": {"notes": ["Every transition is moved up by 0.59 eV, which makes the least direct gap 3.65 eV, as in HSE06. That is also its band gap, to within 0.02 eV.", "The transition across r²SCAN+rVV10's least direct gap, at Γ, is allowed: its Kane energy 2|p|²/m is 1.72 eV, as a mean over polarisations (0.00 across c and 5.2 along c). Another strong transition lies only 0.06 eV higher, and isn't counted.", "The polarisations' onsets lie close together: their spread, from where one reaches 1 per μm to where all do, is 0.07 eV.", "Up to 11 eV, the mean ε₂, smoothed by 0.1 eV, has peaks of 5.4 at 4.3 eV, 4.8 at 5.7 eV, 7.2 at 6.5 eV and 6.5 at 7.8 eV."]}, "run_times": {"this_property": ["HSE06 single point with band energies (8 atoms, 3×3×3 k-mesh, bands at 6 k-points): 14 s on 16 vCPUs (Intel Xeon).", "r²SCAN+rVV10 single point with independent-particle optics (8 atoms, 4×4×4 k-mesh, 77 bands, k·p interpolation between the k-points): 32 s on 4 vCPUs (Intel Xeon).", "r²SCAN+rVV10 single point with independent-particle optics (8 atoms, 4×4×4 k-mesh, 1 k-point for the optics, 19 empty bands): 20 s on 4 vCPUs (Intel Xeon).", "Together these used 7.2 vCPU-minutes."]}}